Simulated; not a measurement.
{"formula": "CeZr2GeO8", "space_group": "I-42m", "property": "effective masses", "method": {"name": "r²SCAN without spin–orbit coupling or phonons, as the bare bands' conductivity masses, averaged over each edge's carriers at 300 K", "program": "The DFT code and BoltzTraP2 26.3.1"}, "notes": ["A carrier's mass is the harmonic mean over directions.", "The distance to the next band is the least at one k-point, among the states within 0.1 eV of the edge.", "Values are capped at 50 mₑ. A heavier mass is only rough, and the interpolation's noise can make it far too light.", "Coordinates of k are in the reciprocal axes of the conventional cell.", "The remaining notes are on the crystal's structure and ground state.", "The gap in r²SCAN is typically 20 to 30% too narrow, by our tests."], "caution": "Some of these results are doubtful; see the notes after them.", "values": {"electron_mass_mₑ": "over 50", "electron_masses_by_direction_mₑ": {"in the ab plane": "over 50", "along c": "over 50"}, "electron_density_of_states_mass_mₑ": "over 50", "conduction_bottom_at": "near k = (0.37, 0.37, 0)", "distance_to_the_next_conduction_band_eV": 0.0, "hole_mass_mₑ": 1.9, "hole_masses_by_direction_mₑ": {"in the ab plane": 3.5, "along c": 0.99}, "hole_density_of_states_mass_mₑ": 5.4, "effective_density_of_valence_states_at_300_K_per_cm3": 3.2e+20, "valence_top_at": "near k = (0.53, 0, 0)", "distance_to_the_next_valence_band_eV": 0.25}, "structure": {"cell": {"a": 5.098, "c": 10.876}, "sites": [["Ce", "2a", 0, 0, 0], ["Zr", "4d", 0, 0.5, 0.25], ["Ge", "2b", 0, 0, 0.5], ["O", "8i", 0.204, 0.204, 0.1664], ["O", "8i", 0.2057, 0.2057, 0.4099]], "relaxed_in": "r²SCAN", "starting_structure": "a calculated one, made by putting other elements into a structure from the Materials Project or the Crystallography Open Database and relaxing it with the learned potential PET-OMat"}, "ground_state": {"method": "r²SCAN", "program": "dft", "energy_above_hull_meV_per_atom": 38, "magnetic_order": "none"}, "notes_on_the_results": {"notes": ["Electrons, whose edge lies at a point near k = (0.37, 0.37, 0): 81 mₑ in the ab plane and 450 along c, with a harmonic mean of 110. Their density-of-states mass, with all bands and valleys, is 74 mₑ. At the edge's own wavevector, the next band lies 0.02 eV higher. Among the states within 0.1 eV of the edge, that vertical distance falls to zero.", "The conduction band may be cerium's 4f, which r²SCAN misplaces."], "on_the_method": {"known_error": "We have no test on bands as narrow as its electrons', whose masses depend strongly on the functional, and whose real carriers often hop as small polarons."}}, "run_times": {"this_property": ["r²SCAN single point with band energies, 2 runs (12 atoms, 75 k-points): 5 s (bands at 1 k-point) and 9 s (bands at 48 k-points) on 4 vCPUs (Intel Xeon).", "r²SCAN single point with band energies, 4 runs (12 atoms, 75 k-points): from 14 s (bands at 223 k-points) to 19 s (bands at 320 k-points) on 16 vCPUs (Intel Xeon), summing to 65 s.", "BoltzTraP2, band interpolation and Boltzmann transport (12 atoms, 10 bands, 497 irreducible k-points): 9 s on 4 vCPUs (AMD EPYC).", "Together these used 19 vCPU-minutes."]}}